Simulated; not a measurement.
{"formula": "Mg2MoO4", "space_group": "P4_122", "property": "band gap", "method": {"name": "HSE06, without phonons or spin–orbit coupling", "program": "dft", "known_error": "In our one test on a magnet of a 4d or 5d metal HSE06's gap was about 2 eV wider than the measured one, and in 44 magnetic insulators of 3d metals it missed by 0.7 eV on average."}, "notes": ["Those differ slightly, which adds to the error of any difference between the runs, and can by itself fail a check.", "Whether the gap is direct is judged in the zone of the magnetic cell, which is twice as large as the crystal's primitive cell and folds its bands.", "An atomic sphere holds only a third to three quarters of a 4d or 5d ion's spin.", "The remaining notes are on the crystal's structure and ground state.", "The gap in r²SCAN+U may be too narrow, but a U on Mo or W can also open a gap in a crystal that is really a metal.", "r²SCAN+U can choose the wrong magnetic order, or give one to a crystal that really has none."], "caution": "Some of these results are doubtful; see the notes after them.", "values": {"band_gap_eV": 1.86, "gap_type": "indirect, but nearly direct", "least_direct_gap_eV": 1.88, "sizes_of_the_largest_moments_within_atomic_spheres_μB": {"Mo": 1.04}}, "structure": {"cell": {"a": 6.028, "c": 8.674}, "sites": [["Mg", "4a", 0, 0.2456, 0], ["Mg", "4c", 0.2453, 0.2453, 0.375], ["Mo", "4b", 0.5, 0.2466, 0], ["O", "8d", 0.0225, 0.2581, 0.7582], ["O", "8d", 0.2546, 0.4842, 0.9939]], "relaxed_in": "r²SCAN+U (U = 2.7 eV on Mo)", "starting_structure": "a calculated one from the Alexandria database"}, "ground_state": {"method": "r²SCAN+U", "program": "dft", "energy_above_hull_meV_per_atom": 30, "band_gap_eV": 1.75, "magnetic_order": "antiferromagnetic"}, "notes_on_the_results": {"notes": ["HSE06 can hold up moments and open a false gap in a compound of a 4d or 5d metal that is really a metal, as many ruthenates and molybdates are.", "The remaining notes are on the crystal's structure and ground state.", "A U works against bonds between atoms of Mo or W, and favours moments in their place: in our tests with r²SCAN, it removed the pairs of MoO₂'s measured structure, and took the real La₂Mo₂O₇ from 9 to 67 meV per atom above the hull. Here such atoms have moments and lie near enough to bond, so those moments, the structure and any gap may be false, and the crystal may seem more stable than it is."]}, "run_times": {"this_property": ["HSE06 single point with band energies (56 atoms, 8 k-points, bands at 1 k-point, spin-polarised): 59 s on 32 vCPUs (AMD EPYC).", "PBEsol+U single point, 2 runs (56 atoms, 4 k-points, spin-polarised): 14 to 17 s each on 4 vCPUs (AMD EPYC).", "PBEsol+U search for the lowest filling of the orbitals (56 atoms, 4 k-points, spin-polarised, light settings): 3.2 min on 16 vCPUs (Intel Xeon).", "HSE06 single point with band energies (56 atoms, 8 k-points, bands at 1 k-point, spin-polarised): 3.1 min on 32 vCPUs (AMD EPYC).", "Together these used 3.1 vCPU-hours."]}}